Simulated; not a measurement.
{"formula": "RbZn(HSeO3)2Cl", "space_group": "P2/c", "property": "point defect", "of": {"defect": "interstitial O"}, "method": {"name": "HSE06 supercell at one k-point, with the atoms held where r²SCAN left them after a search in PBEsol, and corrected for its size", "program": "VASP 6.6.1, with our DFT code for the band gap and the permittivities, and pydefect 0.10.1 for the correction", "known_error": "This sort of defect wasn't checked systematically, but donors' levels deeper than 0.1 eV were 0.3 eV from measured ones on average, and anion vacancies' 0.5 eV; it binds localised holes less deeply than our study in r²SCAN, by up to 2 eV in the widest gaps."}, "notes": ["Charges from +2 to −2 were calculated, in a supercell of 104 atoms whose images lie 12.3 Å apart. There, at one mean-value k-point, away from Γ, VASP relaxed 18 defect structures with PBEsol, and then, with r²SCAN, the best at each charge that the defect held. A relaxation stops, often at its first step in the second functional, once it is predicted to gain under 4 meV more in the first or 8 meV in the second, and that gain is counted. One that runs out of steps may have up to 50 meV left. The size correction (after Kumagai and Oba) uses a static permittivity of 4.5 to 8.0 by axis.", "Each charge's spin was chosen at a k-point that splits degenerate levels, and in PBEsol unless another came close there, so a higher one may be the true one. Only its likeliest places were calculated, so a lower one may have been missed. Only the nearest neighbours are listed, so longer bonds may be left out.", "The remaining notes are on the crystal's structure and ground state.", "The gap in r²SCAN is typically 20 to 30% too narrow, by our tests."], "caution": "Some of these results are doubtful; see the notes after them.", "values": {"host_band_gap_eV": 5.9, "stable_charges": [2, 1, 0, -2], "further_charges_may_be_stable": true, "transition_levels": [{"charges": "+2/+1", "above_valence_band_eV": 0.86, "below_conduction_band_eV": 5.04}, {"charges": "+1/0", "above_valence_band_eV": 1.09, "below_conduction_band_eV": 4.82}, {"charges": "0/-2", "above_valence_band_eV": 2.83, "below_conduction_band_eV": 3.08}]}, "structure": {"cell": {"a": 6.426, "b": 6.157, "c": 10.733, "beta": 103.28}, "sites": [["Rb", "2e", 0, 0.1628, 0.25], ["Zn", "2f", 0.5, 0.5605, 0.25], ["H", "4g", 0.0687, 0.341, 0.589], ["Se", "4g", 0.2954, 0.311, 0.9886], ["Cl", "2f", 0.5, 0.9338, 0.25], ["O", "4g", 0.0326, 0.2155, 0.926], ["O", "4g", 0.2463, 0.4523, 0.1157], ["O", "4g", 0.3135, 0.491, 0.3835]], "relaxed_in": "r²SCAN", "starting_structure": "a measured one from the Crystallography Open Database"}, "ground_state": {"method": "r²SCAN", "program": "our DFT code", "energy_above_hull_meV_per_atom": 0, "magnetic_order": "none"}, "notes_on_the_results": {"notes": ["VASP then ran HSE06 on five of the defect's structures and on the perfect cell, with the atoms held. Those are the states that were stable in r²SCAN or might become so, and the hybrid hasn't tested any other charge. The valence-band top is the perfect cell's highest level, moved by r²SCAN's step from its k-point to the true top, and the gap of 5.9 eV is HSE06's by our DFT code.", "As the Fermi level rises through the gap, the defect's charge goes from +2 to +1, then 0, then −2. (+2/+1) lies 0.86 eV above the valence-band top and 5.04 eV below the conduction-band bottom. (+1/0) lies 1.09 eV above the valence-band top and 4.82 eV below the conduction-band bottom. (0/−2) lies 2.83 eV above the valence-band top and 3.08 eV below the conduction-band bottom. It takes more than one electron at once, but there the charge −1 lies 0.06 eV higher, so near that a negative U isn't shown.", "Counting from the valence-band top, the study from r²SCAN's energies, in the same gap, has (+2/+1) at 0.76 eV; (+1/0) at 1.08 eV; (0/−1) unsettled at 1.97 eV; (−1/−2) at 3.38 eV. That study's energy at a charge of −1 isn't plain r²SCAN's, whose self-interaction tends to spread a carrier. The trapped hole's energy is taken from its orbital, as calculated in the same structure without that carrier.", "At a charge of −2, it has 1 Se at 1.64 Å, and one Cl atom has moved 0.8 Å away from it. At a charge of 0, it has 1 H at 1.00 Å. At a charge of +1, with one unpaired electron and 96% of the atoms' spin on two O, it has 1 O at 1.31 Å. At a charge of +2, with two unpaired electrons and 96% of the atoms' spin on two O, it has 1 O at 1.23 Å, and one H atom has moved 0.9 Å away from it.", "At a charge of +2, HSE06 leaves a force of 1.7 eV/Å, net of any in the perfect cell, on an atom, so that state might gain up to some tenths of an eV by relaxing. With self-interaction taken out, the study in r²SCAN traps a hole 3.38 eV from the valence-band top, at a charge of −1. Methods can differ by half an eV or more on such a carrier, even on one structure.", "The charge +1 is stable by only 0.12 eV, which is within this method's error, so it may not be stable at all. In the study in r²SCAN, the last hole at a charge of +2 is bound hardly more deeply, if at all, than one that traps itself in the perfect crystal, which gains 0.80 eV with its self-interaction avoided. So it may belong or pass to the host, and that charge may not be stable. HSE06 often makes so wide a gap too narrow, by a few tenths of an eV or, in the widest, by over 2 eV, so levels may lie further from one edge or both than is given, and one just inside the true gap may be missed."]}, "run_times": {"this_property": ["Our DFT code, r²SCAN single point (26 atoms, 24 k-points): 14 s on 4 vCPUs (Intel Xeon).", "Our DFT code, HSE06 single point with band energies (26 atoms, 12 k-points, bands at 1 k-point): 61 s on 16 vCPUs (Intel Xeon).", "Our DFT code, r²SCAN single point with band energies (26 atoms, 48 k-points, bands at 4 k-points): 13 s on 16 vCPUs (Intel Xeon).", "Our DFT code, r²SCAN DFPT Γ-point phonons, permittivity and Born charges with their ground state (26 atoms, 24 k-points, further k-points of its own for the field's response): 77 s on 16 vCPUs (Intel Xeon).", "pydefect, finite-size charge corrections, 26 runs: 2 to 5 s each on 4 vCPUs, summing to 76 s.", "Its runs, timed or not, include those on the perfect crystal, and the semilocal search for the defect's structures."]}}